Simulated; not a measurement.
{"property": "capture of carriers at a defect's level", "host": "monoclinic HfO₂", "formula": "HfO2", "space_group": "P2_1/c", "defect": "Sn on a site of Hf next to a vacancy of Hf", "symbol": "Sn_Hf–v_Hf", "level": "(0/-1)", "series": ["Capture at the levels of Sn_Hf–v_Hf in monoclinic HfO₂", "Capture at the (0/-1) level of Sn_Hf in monoclinic HfO₂, alone and with a neighbouring defect", "Capture at the (0/-1) level of v_Hf in monoclinic HfO₂, alone and with a neighbouring defect"], "method": "Every value is calculated by DFT, and not measured, in our plane-wave PAW DFT code. Each is under its method's name: the screened hybrid HSE06; DD-r²SCAN, which is r²SCAN with a share of 1/ε∞ = 0.22 of unscreened exact exchange; the middle-range hybrid HISS; or plain r²SCAN, whose gap is too narrow. The cell has 144 sites, on r²SCAN's lattice, with one mean-value k-point and smooth cutoffs centred on 510 eV (HSE06 and HISS) and 540 eV (DD-r²SCAN and r²SCAN). Each charge's start came from a search of many sites, shapes and spins in r²SCAN and HSE06, on an earlier build. HSE06 relaxed those starts. To find two states that a downhill path joins, one charge's structure is then given the other charge and relaxed. Each method relaxed both states at those spins, and followed each along the line through the minima, with closed shells kept unpolarised. Lower electronic states were searched for at both minima's structures, and not at the other points. The points take a looser SCF tolerance than the default, which moved a test's energy by under 0.2 meV. Where the carrier leaves its orbital on the defect, the difference of the two curves is extended as a straight line. Levels have Kumagai and Oba's correction (Phys. Rev. B 89, 195205), and count from that method's own band edges. The ions beyond the cell are added, as a second vibration that a point charge displaces, to the relaxation energies, Huang–Rhys factors, light, barriers and cross-sections. Cross-sections follow Alkauskas, Yan and Van de Walle (Phys. Rev. B 90, 075202), on each method's anharmonic curves. All take HSE06's electron–phonon coupling with the bands within 26 meV of the edge, uncorrected for the cell's charge, and a point charge's Sommerfeld factor at HSE06's harmonic mean mass. That analysis is by our own code. There is no spin–orbit coupling, dispersion term, vibrational entropy or narrowing of the gap by vibrations.", "lab_check": {"result": "This kind missed most of the marks that were set before it was compared with measurements. Only its levels passed. The figures are HSE06's, mostly for Si, Ge and GaN, and no gate oxide or silicon nitride was checked.", "levels": "Passed in HSE06 and DD-r²SCAN, and missed in the other two. 55 of 57 were found, and missed by 0.13 eV on average (10% of the gap), and by up to 0.67. DD-r²SCAN's missed by 0.13, HISS's by 0.18 and r²SCAN's by 0.28. Differences within a host missed by 0.14 eV, which is 90% of their mean size, though those over 0.2 eV had the right sign in 93% of pairs. The only three in oxides (Ga₂O₃ and ZnO) were all about 0.4 eV too shallow (34 to 71% of their depth). HSE06's gaps of GaN and AlN are 8% too narrow, and the other hybrids' 5 to 16% too wide. Oxides' gaps may be further off.", "relaxation_energies": "Missed. 20 were too large by 0.17 eV on average (53% of the measured mean), as an offset and not a factor, and the other hybrids' were larger still. In GaN about 0.07 eV of that comes from how the measured ones are defined. Changes within a host were good to 28%, and those over 0.1 eV had the right sign in 96% of pairs. Ten phonon energies were 37% too low, largely as they leave out the ions beyond the cell.", "light": "Missed. All 16 energies were too low, by 0.45 eV on average (17%; DD-r²SCAN's missed by 12% and HISS's by 11%) and by up to 1.3 in ZnO, though changes over 0.2 eV within a host all had the right sign. Ten widths in GaN were within 11% on average, but their order was unreliable.", "cross_sections": "Missed badly. 30 of 44 got a value. The 16 that release under three times their relaxation energy were off by a median factor of 10, and by up to 10⁵. The other 14 were off by a median factor of about 6,000, and by up to 10¹⁰ or more, nearly all too low, as were all 7 at attractive centres.", "barriers": "Missed. The cross-sections' own had a value for only 11, which missed by 0.02 eV on average, or as much as their size. Of the 16 classical barriers on the curves, 8 were under 0.1 eV, and the rest were 0.12 to 2.3 eV. So a high barrier or a small cross-section here doesn't show that the real capture is slow."}, "known_error": "A random sample, of 69 levels of 25 defects, was repeated in HSE06 in a cell about twice as large, at one k-point. In gaps over 2 eV the levels moved by 0.3% of the gap on average, the relaxation energies by 1.5% of their mean and the barriers by 5% of theirs. In narrower gaps those were 1.3%, 7% and 27%, the last mostly in a few cases. Cross-sections typically moved under twofold, but at worst by over 10⁵ (in Ge). By the later, fuller set of those repeats, about one in nine distances between the minima, and one in seven Huang–Rhys factors, moved by 10% or more. Searching 26 crossings in all coordinates changed their barriers by about 20% of their mean, and lowered 5 by over 0.1 eV. In a small cell, VASP's HSE06 repeated 172 sums of the two relaxation energies to 0.3% of their mean in the wider gaps, and to 0.5% in the narrower. In one more it ended in another electronic state, and was 55% higher. A barrier that rests on an extended curve is rough. Searching 61 defects again, with three times the random moves, found a lower state at 7 of their 183 stable charges (4%).", "definitions": "Q is the mass-weighted distance along the straight line from the higher charge's minimum (x = 0) to the lower's (x = 1). A charge's relaxation energy is its energy at the other's structure above its own minimum. Its phonon energy is from the cell's curvature along Q about that minimum, and its Huang–Rhys factor counts the phonons in its relaxation. A barrier on the curves is the least classical energy at which the two states meet, with the carrier at its band's edge. Tunnelling or a crossing off the line can make a real activation energy far lower, and a repulsive centre's field adds to it. Marcus's is (released − λ)²/4λ, for the mean relaxation energy λ, where the two are within twofold. A capture is inverted if it releases more than the final charge's relaxation energy. Light's energies are vertical ones, between the level and that band's edge. They're given where they lie in the gap and both charges keep the carrier on the defect, and don't show that it glows. A width is at half height, for a Gaussian. It takes one vibration along the line for all those in the cell, and so is narrower than they would give wherever soft and stiff ones both take part. A cross-section is for direct capture by many phonons alone, into one final structure, and is the coefficient over √(3kT/m), with the density-of-states mass. It leaves out capture through excited or hydrogen-like states, other vibrations, Auger capture and light, so a real one can be far larger. The carrier is taken to be in its band, though many oxides trap holes by themselves. A host's atom between the sites, with an empty site beside it, has sometimes just swung aside by about 1 Å, with its bonds whole. A small v is a vacancy.", "notes_with_values_in_HSE06_unless_they_name_another_method": ["In this host HSE06 traps a hole with no defect, about 0.11 eV from its band's edge. So a defect binds one only by as much as its level is deeper than that.", "Some of these results are doubtful; see the notes after them."], "band_gap_eV": {"HSE06": 5.72, "DD-r²SCAN": 6.58, "HISS": 6.58, "r²SCAN": 4.59}, "level_above_valence_band_eV": {"HSE06": 1.17, "DD-r²SCAN": 1.68, "HISS": 1.76, "r²SCAN": 0.43}, "distance_between_the_minima_u½Å": {"HSE06": 3.68, "DD-r²SCAN": 3.61, "HISS": 3.57, "r²SCAN": 3.53}, "longest_move_of_an_atom_Å": {"HSE06": 0.25, "DD-r²SCAN": 0.23, "HISS": 0.22, "r²SCAN": 0.24}, "part_of_each_relaxation_energy_from_ions_beyond_the_cell_eV": 0.28, "states": [{"charge": 0, "net_spin_μB": 2, "structure_in_HSE06": "One O lies between the sites, with 1 O at 1.30 Å and 2 Hf at 2.38 to 2.86 Å. One Sn lies on a 7-fold site of Hf, with 6 O at 2.01 to 2.23 Å. A 7-fold site of Hf is empty, 1.88 Å from the O and 3.51 Å from the Sn. A 3-fold site of O is empty, 1.08 Å from the O and 2.26 Å from the Sn. The two empty sites are 2.04 Å apart. Those two atoms are 3.19 Å apart.", "relaxation_is_a_rough_one_from_an_extended_curve_in": "HSE06 and r²SCAN", "relaxation_energy_eV": {"HSE06": 1.38, "DD-r²SCAN": 1.45, "HISS": 1.58, "r²SCAN": 1.04}, "phonon_energy_meV": {"HSE06": 28, "DD-r²SCAN": 29, "HISS": 30, "r²SCAN": 25}, "Huang_Rhys_factor": {"HSE06": 43.0, "DD-r²SCAN": 44.0, "HISS": 47.0, "r²SCAN": 33.0}}, {"charge": -1, "net_spin_μB": 1, "structure_in_HSE06": "One O lies between the sites, with 1 O at 1.30 Å and 2 Hf at 2.35 to 2.87 Å. One Sn lies on a 7-fold site of Hf, with 6 O at 2.01 to 2.23 Å. A 7-fold site of Hf is empty, 1.90 Å from the O and 3.51 Å from the Sn. A 3-fold site of O is empty, 1.04 Å from the O and 2.27 Å from the Sn. The two empty sites are 2.04 Å apart. Those two atoms are 3.15 Å apart.", "relaxation_energy_eV": {"HSE06": 1.63, "DD-r²SCAN": 1.65, "HISS": 1.7, "r²SCAN": 1.38}, "phonon_energy_meV": {"HSE06": 29, "DD-r²SCAN": 30, "HISS": 31, "r²SCAN": 28}, "Huang_Rhys_factor": {"HSE06": 49.0, "DD-r²SCAN": 48.0, "HISS": 48.0, "r²SCAN": 42.0}}], "electron_capture": {"reaction": "Sn_Hf–v_Hf(0) + e⁻ → Sn_Hf–v_Hf(-1)", "centre": "neutral", "energy_released_eV": {"HSE06": 4.55, "DD-r²SCAN": 4.9, "HISS": 4.81, "r²SCAN": 4.15}, "barrier_rests_on_an_extended_curve_in": "HSE06, DD-r²SCAN, HISS and r²SCAN", "Marcus's_barrier_eV": {"HSE06": 1.54, "DD-r²SCAN": 1.81, "HISS": 1.53, "r²SCAN": 1.79}, "emitted_light_eV": {"HSE06": 2.92, "DD-r²SCAN": 3.25, "HISS": 3.11, "r²SCAN": 2.77}, "its_width_at_0_K_eV": {"HSE06": 0.59, "DD-r²SCAN": 0.59, "HISS": 0.6, "r²SCAN": 0.51}, "absorbed_light_that_frees_the_carrier_eV": {"DD-r²SCAN": 6.35, "HISS": 6.4}, "direct_multiphonon_cross_section_at_300_K_cm²": {"HSE06": "under 1e-24", "DD-r²SCAN": "under 1e-24", "HISS": "under 1e-24", "r²SCAN": "under 1e-24"}, "in_HSE06": {"coupling_eV_per_u½Å": 0.0074, "coupling_taken_at": "Sn_Hf–v_Hf(0)", "Sommerfeld_factor_at_300_K": 1.0}}, "hole_capture": {"reaction": "Sn_Hf–v_Hf(-1) + h⁺ → Sn_Hf–v_Hf(0)", "centre": "attractive", "energy_released_eV": {"HSE06": 1.17, "DD-r²SCAN": 1.68, "HISS": 1.76, "r²SCAN": 0.43}, "barrier_rests_on_an_extended_curve_in": "HSE06, DD-r²SCAN, HISS and r²SCAN", "barrier_on_the_curves_eV": {"HSE06": 0.01, "DD-r²SCAN": 0.02, "HISS": 0.01}, "Marcus's_barrier_eV": {"HSE06": 0.02, "DD-r²SCAN": 0.0, "HISS": 0.0, "r²SCAN": 0.13}, "emitted_light_eV": {"DD-r²SCAN": 0.23, "HISS": 0.18}, "absorbed_light_that_frees_the_carrier_eV": {"HSE06": 2.8, "DD-r²SCAN": 3.33, "HISS": 3.46, "r²SCAN": 1.81}, "doubts_on_the_cross_section": "A value over 1.4e-14 cm² passes what s-wave scattering allows at 300 K, so it only shows that the capture is very fast.", "direct_multiphonon_cross_section_at_300_K_cm²": {"HSE06": 2.8e-13, "DD-r²SCAN": 3.1e-13, "HISS": 3.3e-13, "r²SCAN": 9.4e-15}, "its_range_among_the_hybrids_in_decades": 0.1, "in_HSE06": {"coupling_eV_per_u½Å": 0.024, "coupling_taken_at": "Sn_Hf–v_Hf(0)", "Sommerfeld_factor_at_300_K": 15.0, "coefficient_at_300_K_cm³_per_s": 1.8e-06, "cross_section_cm²": {"150 K": 6.1e-13, "450 K": 1.7e-13}, "its_activation_energy_near_300_K_eV": -0.03}}, "agreement_between_methods": {"the_level_lies": {"in the gap's lower half": "HSE06, DD-r²SCAN, HISS and r²SCAN"}, "the_lower_barrier_on_the_curves_is": {"the hole's": "HSE06, DD-r²SCAN, HISS and r²SCAN"}, "the_electron's_capture_is": {"inverted": "HSE06, DD-r²SCAN, HISS and r²SCAN"}, "the_hole's_capture_is": {"not inverted": "HSE06 and r²SCAN", "inverted": "DD-r²SCAN and HISS"}, "range_of_λ_among_the_hybrids_as_percent_of_its_mean": 9}, "atoms_in_HSE06": {"orbital_that_takes_the_carrier": "By Löwdin's projections at x = 0.5 and one k-point, which can make like atoms differ, it has 68% on O9 (mostly p) and 15% on O15 (mostly p), and 5% on the half of the atoms that is furthest from the defect.", "bonds_and_near_distances_that_change_most_Å_from_0_to_-1": ["O9–O15 2.22 → 2.50", "O11–O9 3.484 → 3.279", "O17–Hf3 2.127 → 2.302", "Hf2–O9 2.111 → 1.970", "Hf3–O9 2.069 → 1.930", "O12–O9 4.497 → 4.373", "Hf2–O13 2.077 → 2.194", "O10–O9 3.357 → 3.253", "Hf4–O15 2.197 → 2.105", "Hf2–O16 2.155 → 2.240"], "shortest_distances_between_a_vacancy's_neighbours_Å": ["O–O 1.30 → 1.30 (2.79 in the perfect crystal)", "O–O 2.60 → 2.61 (2.57 in the perfect crystal)", "O–O 2.70 → 2.72 (2.53 in the perfect crystal)", "O–O 2.80 → 2.81 (2.57 in the perfect crystal)", "O–O 2.78 → 2.85 (2.83 in the perfect crystal)", "O–O 2.85 → 2.87 (3.25 in the perfect crystal)"], "columns": "atom | place at x = 0, in Å from the defect's middle | move to x = 1, in Å | moments at x = 0 and 1, in μB | Bader charges likewise", "nearest_atoms": ["O1 | 0.36 0.24 1.12 | 0.01 0.03 -0.03 | 0.52 0.50 | -0.34 -0.35", "Sn1 | -0.27 0.88 -1.94 | 0.00 0.00 0.00 | 0.00 0.00 | 2.58 2.58", "O2 | 0.32 -0.34 2.28 | 0.03 0.05 -0.02 | 0.39 0.40 | -0.47 -0.46", "O4 | 1.45 1.80 -1.40 | 0.00 0.00 0.00 | 0.00 0.00 | -1.34 -1.35", "O5 | -0.87 2.30 -3.27 | 0.00 0.01 0.01 | 0.00 0.00 | -1.38 -1.38", "O6 | 0.93 -0.66 -2.51 | 0.00 0.01 0.00 | 0.00 0.00 | -1.34 -1.35", "Hf1 | 2.37 1.31 0.42 | 0.00 -0.01 -0.01 | 0.01 0.01 | 2.75 2.75", "O7 | -1.34 -0.21 -3.56 | 0.00 0.00 0.00 | 0.00 0.00 | -1.39 -1.40", "O8 | -1.25 2.42 -0.65 | 0.01 -0.01 0.00 | 0.00 0.00 | -1.39 -1.39", "O9 | 1.43 -2.33 1.03 | -0.19 -0.12 0.09 | 0.76 0.01 | -0.82 -1.27", "O10 | -1.35 -2.90 -0.77 | -0.02 -0.01 -0.01 | 0.00 0.00 | -1.34 -1.33", "O11 | -1.84 -2.97 2.04 | -0.02 -0.01 0.01 | 0.00 0.00 | -1.34 -1.34", "O12 | -2.35 -0.06 1.95 | 0.01 -0.01 0.00 | 0.00 0.00 | -1.36 -1.36", "Hf2 | 1.93 -1.77 3.00 | -0.01 -0.07 -0.14 | 0.01 0.01 | 2.75 2.73", "O13 | 2.49 -0.30 4.35 | 0.00 -0.01 -0.03 | 0.00 0.00 | -1.41 -1.42", "Hf3 | 2.30 -4.03 0.23 | -0.07 0.13 0.09 | 0.01 0.00 | 2.77 2.73", "O14 | -3.68 -3.16 -1.51 | -0.02 0.00 0.00 | 0.00 0.00 | -1.36 -1.36", "O15 | 3.37 -2.86 1.97 | 0.17 -0.01 0.05 | 0.17 0.00 | -1.30 -1.40", "Hf4 | 4.07 -4.38 3.39 | 0.01 0.02 0.01 | 0.01 0.00 | 2.77 2.76", "O16 | 2.98 -2.81 4.57 | 0.00 -0.03 0.00 | 0.00 0.00 | -1.41 -1.41", "O17 | 3.37 -5.48 -0.90 | 0.01 -0.01 0.01 | 0.00 0.00 | -1.41 -1.41"]}, "curves_in_HSE06": {"columns": "x | Q in u½Å | the cell's energy in eV above its own minimum, of Sn_Hf–v_Hf(0) | of Sn_Hf–v_Hf(-1). Brackets mark a point that the curve leaves out, as one charge's electrons are changing their state there or before it, and a dash one that wasn't obtained.", "points": ["-1.41 | -5.18 | 2.602 | –", "-1.04 | -3.82 | 1.403 | –", "-0.69 | -2.52 | 0.605 | –", "-0.34 | -1.25 | 0.147 | (2.171)", "0.00 | 0.00 | 0.000 | 1.346", "0.25 | 0.92 | 0.076 | 0.764", "0.50 | 1.84 | 0.296 | 0.343", "0.75 | 2.76 | 0.635 | 0.086", "1.00 | 3.68 | (0.975) | 0.000", "1.65 | 6.09 | – | 0.603", "1.99 | 7.34 | – | 1.401", "2.35 | 8.65 | – | 2.598"]}, "host_crystal": {"primitive_cell_Å": ["5.1136 0.0000 -0.0068", "0.0000 5.1816 0.0000", "-0.8647 0.0000 5.2237"], "supercell_matrix": [[-1, 2, -1], [1, 2, 1], [2, -1, -1]], "nearest_image_Å": 12.4, "means_over_directions_in_r²SCAN": {"optical_permittivity": 4.55, "static_permittivity": 17.6, "mean_longitudinal_optical_phonon_meV": 83}, "masses_of_one_band_and_valley_in_HSE06": {"electron": {"density_of_states": 1.6, "harmonic_mean": 1.3}, "hole": {"density_of_states": 3.1, "harmonic_mean": 2.7}}}, "notes_on_the_results": {"notes_with_values_in_HSE06_unless_they_name_another_method": ["In the search for starts this pair at 0 lay above its separated parts at every Fermi level, so there it isn't bound, and would last only while they can't move."]}, "run_times": ["HSE06 relaxation and search for lower electronic states in our DFT code, 3 runs (143 atoms): 36 to 50 s each on one H100.", "HSE06 in our DFT code: both charges' relaxations, the points of both curves, and the searches for lower electronic states (143 atoms): 352 s on one H100.", "HSE06 relaxation of the perfect supercell, and band edges in the primitive cell, in our DFT code (144 atoms): 19 s on one H200.", "HSE06 electron–phonon couplings with the band edges in our DFT code (143 atoms): 223 s on one H100.", "DD-r²SCAN in our DFT code: both charges' relaxations, the points of both curves, and the searches for lower electronic states (143 atoms): 436 s on one H100.", "DD-r²SCAN relaxation of the perfect supercell, and band edges in the primitive cell, in our DFT code (144 atoms): 17 s on one H200.", "HISS in our DFT code: both charges' relaxations, the points of both curves, and the searches for lower electronic states (143 atoms): 455 s on one H100.", "HISS relaxation of the perfect supercell, and band edges in the primitive cell, in our DFT code (144 atoms): 49 s on one H200.", "r²SCAN in our DFT code: both charges' relaxations, the points of both curves, and the searches for lower electronic states (143 atoms): 2,134 s on 32 vCPUs (Intel Xeon Platinum 8488C).", "r²SCAN relaxation of the perfect supercell, and band edges in the primitive cell, in our DFT code (144 atoms): 20 s on 32 vCPUs (AMD EPYC)."]}